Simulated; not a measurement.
{"formula": "Fe2MnAl", "space_group": "I4mm", "property": "a calculation that gave no result", "of": {"calculation": "a search for hops in a learned potential", "settings": {"ion": "Fe", "by": "vacancy"}}, "method": {"name": "a search for hops in a learned potential, for the crystal as relaxed in r²SCAN", "program": "UPET 0.3.1, and the DFT code"}, "notes": ["The remaining notes are on the crystal's structure and ground state.", "r²SCAN puts the magnetic metals Cr, Fe and Co too low in energy beside many of their compounds, so one that has been made can seem unstable, most of all where that element is among its competing phases.", "A non-collinear magnetic order, of which none was calculated, may be lower.", "r²SCAN can give a metal moments that are too large, or that the real one lacks, and can choose the wrong order."], "caution": "The crystal's structure or ground state is in some doubt; see the notes after the results.", "structure": {"cell": {"a": 3.622, "c": 7.718}, "sites": [["Fe", "4b", 0, 0.5, 0], ["Mn", "2a", 0, 0, 0.2472], ["Al", "2a", 0, 0, 0.7485]], "relaxed_in": "r²SCAN", "starting_structure": "a calculated one from the Materials Project"}, "ground_state": {"method": "r²SCAN", "program": "dft", "energy_above_hull_meV_per_atom": 85, "magnetic_order": "antiferromagnetic"}, "notes_on_the_results": {"notes": ["No barrier is given for Fe by vacancies, since the search in the learned potential failed to reach the saddle of a hop that may decide the barrier. So DFT had no sound path to calculate. The search ran in the learned potential PET-OMat, in a supercell of 64 atoms that repeats every 10.2 Å, with the crystal's lattice held. The vacancy and its saddles were then relaxed again in a cell of 320 atoms (15.4 Å), whose energies are given. Energies are counted from the vacancy's lowest form. The lowest hops are one of 2.56 Å along ⟨110⟩, with its saddle at 0.90 eV; one of 3.62 Å along a, at 2.39 eV; another of 3.62 Å along a, at 2.40 eV; one of 3.86 Å along c, at 4.31 eV. Of 7 candidate hops, 4 were followed to a saddle. As the potential relaxes them, without DFT, the hops that it followed to a saddle cross the crystal in the ab plane at 0.90 eV, which is at best an upper limit. That figure doesn't count as a value. Halfway along, and roughly relaxed by the potential in the smaller cell, one hop whose saddle wasn't reached lies at 0.10 eV. The search broke down there, so that is no result. Its band had its highest image at 5.93 eV when given up, which is no result either. Every barrier, place, length and energy here, but the perfect crystal's, comes from structures that the learned potential relaxed and DFT didn't. Fixed settings of the search for hops, unless a run says otherwise: BFGS relaxes the defect's forms to 0.015 eV/Å or for 150 steps, whichever comes first. Each hop is first relaxed halfway along, in up to 5 of the roomiest ways past the atoms in between. Only hops that may bear on a barrier, and a few more, get a band, by one of those ways. Another way gets one only if its middle lies below that band's top, so a lower way can be missed. A band starts with 5 to 9 images between its ends, and has springs of 1 eV/Å² and the improved tangent. FIRE moves it to 0.3 eV/Å or for 25 steps, and then, with its top image climbing and looser limits for the others, to 0.04 eV/Å or for 80 steps. A band that passes a resting place is split there. A top image that hasn't settled is then moved on its own, by BFGS. A hop is given up if its ends relax to other places, if over 0.12 eV/Å is left on its top image, or if an atom jumps over 2.2 Å between images. In a larger cell BFGS relaxes each form and saddle to 0.01 eV/Å or for 110 steps, with a saddle kept from moving along its band. Any band still running 120 minutes into the search is stopped, and so is any relaxation at 180 minutes. Within one search, any second potential only recalculates the energies, with no atom moved, and its figures aren't given here.", "The remaining notes are on the crystal's structure and ground state.", "The crystal's structure is within 0.1 Å of space group I4/mmm.", "The crystal's relaxation began in space group Fm-3m with 4 atoms in the primitive cell, and didn't keep that symmetry.", "Another structure of this formula, one from the Materials Project in space group F-43m, lies 71 meV per atom below the crystal."]}, "run_times": {"this_calculation": ["The learned potential PET-OMat, relaxations and nudged elastic bands for a vacancy's hops, then single points of the smaller cell in MACE-MPA-0 (63 atoms, at least 4 paths, minima and saddles relaxed again with 319 atoms): 16 min on 16 vCPUs (AMD EPYC)."]}}